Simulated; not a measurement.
{"formula": "NiPt3", "space_group": "I4/mmm", "property": "magnetic moments under pressure", "method": {"name": "r²SCAN, from cells of slightly less and more volume with the shape and atoms relaxed, at 0 K", "program": "dft", "known_error": "In our tests of r²SCAN on three strongly magnetic metals, the net moment's fall with pressure was within 12% of the measured one in two of them, but three times too small in YFe₂, and in 29 crystals whose d ln m/d ln V was 1 or more, another meta-GGA found no magnetic order in half, and typically differed by a factor of two in the rest."}, "notes": ["The values leave out spin–orbit coupling.", "The remaining notes are on the crystal's structure and ground state.", "r²SCAN can give a metal moments that are too large, or that the real one lacks, and can choose the wrong order."], "caution": "Some of these results are doubtful; see the notes after them.", "values": {"log_moment_slope_with_log_volume": 1.6, "hydrostatic_bulk_modulus_GPa": 247}, "structure": {"cell": {"a": 3.852, "c": 7.719}, "sites": [["Ni", "2a", 0, 0, 0], ["Pt", "2b", 0, 0, 0.5], ["Pt", "4d", 0, 0.5, 0.25]], "relaxed_in": "r²SCAN", "starting_structure": "a calculated one from the Alexandria database"}, "ground_state": {"method": "r²SCAN", "program": "dft", "energy_above_hull_meV_per_atom": 40, "magnetic_order": "ferromagnetic"}, "notes_on_the_results": {"notes": ["With 2% less and more volume (steps of 0.02 in ln V), and the shape and atoms relaxed, in the same magnetic order, the pressure changes by +5.19 and −4.69 GPa, which is a bulk modulus of 247 GPa. Each 1% of volume changes a by 0.35% and c by 0.31%.", "The integral of the spin density's size, which is 0.59 μB per atom, changes by −3.42% when squeezed and by +2.98% when stretched, so d ln m/d ln V is 1.60. The net moment changes by −0.072 and +0.062 μB per formula unit.", "Its elastic constants didn't settle whether the structure is mechanically stable, and these results are for it with its symmetry kept.", "The remaining notes are on the crystal's structure and ground state.", "Another structure of this formula, one built by analogy with a form of CoPt₃, in space group R-3m, lies 36 meV per atom below the crystal."]}, "run_times": {"this_property": ["r²SCAN relaxation in a fixed cell, 5 runs (4 atoms, 3,456 k-points, spin-polarised, 1 step): 10 to 15 s each on 16 vCPUs (AMD EPYC), summing to 66 s."]}}